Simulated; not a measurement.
{"formula": "AgNO3", "space_group": "R3c", "property": "point defect", "of": {"defect": "Co on Ag's site"}, "method": {"name": "HSE06 supercell at one k-point, with the atoms held where r²SCAN left them after a search in PBEsol, and corrected for its size", "program": "VASP 6.6.1, with our DFT code for the band gap and the permittivities, and pydefect 0.10.1 for the correction", "known_error": "Twelve levels of V to Ni in five semiconductors, none an oxide or halide, lay 0.2 eV too near the valence band on average and up to 0.75."}, "notes": ["Charges from +4 to 0 were calculated, in a supercell of 60 atoms whose images lie 9.6 Å apart. There, at one mean-value k-point, away from Γ, VASP relaxed 26 defect structures with PBEsol, and then, with r²SCAN, the best at each charge that the defect held. A relaxation stops, often at its first step in the second functional, once it is predicted to gain under 4 meV more in the first or 8 meV in the second, and that gain is counted. One that runs out of steps may have up to 50 meV left. The size correction (after Kumagai and Oba) uses a static permittivity of 7.4 to 7.5 by axis.", "Only the nearest neighbours are listed, so longer bonds may be left out.", "The remaining notes are on the crystal's structure and ground state.", "r²SCAN puts Cu's and Ag's filled d levels too high, so such a compound's gap is typically 0.8 to 1.5 eV too narrow, and can close."], "caution": "Some of these results are doubtful; see the notes after them.", "structure": {"cell": {"a": 5.155, "c": 16.388}, "sites": [["Ag", "6a", 0, 0, 0], ["N", "6a", 0, 0, 0.2246], ["O", "18b", 0.1263, 0.3981, 0.3907]], "relaxed_in": "r²SCAN", "starting_structure": "a calculated one from the Materials Project"}, "values": {"host_band_gap_eV": 3.58, "stable_charges": [1, 0], "further_charges_may_be_stable": true, "transition_levels": [{"charges": "+1/0", "above_valence_band_eV": 3.06, "below_conduction_band_eV": 0.52}]}, "ground_state": {"method": "r²SCAN", "program": "our DFT code", "energy_above_hull_meV_per_atom": 0, "magnetic_order": "none"}, "notes_on_the_results": {"notes": ["VASP then ran HSE06 on three of the defect's structures and on the perfect cell, with the atoms held. Those are the states that were stable in r²SCAN or might become so, with any other spin that lay lowest in PBEsol but that neither of the two could hold, and the hybrid hasn't tested any other charge. The valence-band top is the perfect cell's highest level, moved by r²SCAN's step from its k-point to the true top, and the gap of 3.6 eV is HSE06's by our DFT code.", "As the Fermi level rises through the gap, the defect's charge goes from +1 to 0. (+1/0) lies 3.06 eV above the valence-band top and 0.52 eV below the conduction-band bottom. No negative state was found to be stable in the gap.", "Counting from the valence-band top, the study from r²SCAN's energies, in the same gap, has (+2/+1) at 0.30 eV; (+1/0) at 2.48 eV.", "At a charge of +1, with three unpaired electrons and 93% of the atoms' spin on one Co, it has 6 O at 2.05 to 2.14 Å, where Ag had 6 O at 2.41 to 2.55 Å, and lies 0.3 Å off the site. At a charge of 0, with two unpaired electrons and 79% of the atoms' spin on one Co, it has 6 O at 2.09 to 2.15 Å, where Ag had 6 O at 2.41 to 2.55 Å, and lies 0.3 Å off the site.", "Where Co has a partly filled d or f shell, its levels are less sure, since its structures and spins come from semilocal functionals, and a hybrid too can misplace such a shell. No run was made at a negative charge, since the search stops where PBEsol shows no level of the defect's own for more electrons, so such a state isn't ruled out.", "HSE06 often makes so wide a gap too narrow, by a few tenths of an eV or, in the widest, by over 2 eV, so levels may lie further from one edge or both than is given, and one just inside the true gap may be missed.", "Another form of this crystal is 4 meV per atom lower, so this one may be unstable to a distortion that this supercell can't hold."]}, "run_times": {"this_property": ["Our DFT code, r²SCAN single point (10 atoms, 108 k-points): 4 s on 4 vCPUs (AMD EPYC).", "Our DFT code, HSE06 single point with band energies (10 atoms, 108 k-points, bands at 1 k-point): 16 s on 16 vCPUs (AMD EPYC).", "Our DFT code, r²SCAN single point with band energies (10 atoms, 196 k-points, bands at 4 k-points): 11 s on 4 vCPUs (Intel Xeon).", "Our DFT code, r²SCAN DFPT Γ-point phonons, permittivity and Born charges with their ground state (10 atoms, 128 k-points, further k-points of its own for the field's response): 27 s on 4 vCPUs (AMD EPYC 9R45).", "pydefect, finite-size charge corrections, 23 runs: 1 to 4 s each on 4 vCPUs, summing to 55 s.", "Its runs, timed or not, include those on the perfect crystal, and the semilocal search for the defect's structures."]}}